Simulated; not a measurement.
{"formula": "CsGeI3", "space_group": "R3m", "property": "relaxed structure and ground state", "method": {"name": "r²SCAN+D3", "program": "dft", "in_general": "The crystal is relaxed with density functional theory in a plane-wave PAW code, using r²SCAN+D3, with spin. That is r²SCAN, a meta-GGA functional, with the D3(BJ) correction for dispersion forces. DFT starts from a learned potential's guess (PET-MAD or PET-OMat) where that lies near the starting structure, and from the starting structure too where the guess goes far. A few collinear magnetic orders are tried wherever a moment survives, and the relaxation keeps the starting symmetry unless such an order lowers it. All this is at 0 K, for perfectly ordered crystals, without zero-point energy, spin–orbit coupling or a Hubbard U. D3 adds an attraction between pairs of atoms, whose strength goes by their elements and their numbers of neighbours. It is used with Becke–Johnson damping and without its three-body term. D4 has one, but its pair terms differ too, since they depend on charges and have other fitted numbers. In the binding between layers, chains or molecules, that difference outweighed the triples in about half of 38 crystals that we compared. For some elements the pairs' strength can change abruptly with the number of neighbours, which put steps of up to 75 meV per atom in the energies of their measured crystals as we scaled the cells. Such steps turned up with Cr, Mn, Fe, Co, Ni, Ge, Mo, Tc, Ru, Pd, In, Sn, W, Re, Tl and Pb, though seldom with some of them.", "caveats": ["Spin–orbit coupling, which is left out, may narrow this gap. In our tests on 207 iodides, pooled over methods from PBE and r²SCAN to hybrids and G₀W₀, it took 0.2 eV off the gap in the median, and up to 0.5."]}, "notes": ["The dispersion term of r²SCAN+D3 can change abruptly with an atom's number of neighbours. As we scaled measured crystals' cells, this put steps of up to 5 meV per atom in the energies of some with Ge. We didn't check this crystal or its elements' references for such a step. One could make its cell and energy wrong."], "values": {"volume_Å3_per_atom": 42.81, "density_g_per_cm3": 4.55, "formation_energy_eV_per_atom": -0.932, "band_gap_eV": 0.94, "least_direct_gap_eV": 0.94, "magnetic_order": "none"}, "structure": {"cell": {"a": 8.358, "c": 10.614}, "sites": [["Cs", "3a", 0, 0, 0], ["Ge", "3a", 0, 0, 0.4673], ["I", "9b", 0.165, 0.835, 0.3383]], "relaxed_in": "r²SCAN+D3", "starting_structure": "a measured one from the Crystallography Open Database", "before_relaxation": {"space_group": "R3m", "cell": {"a": 8.358, "c": 10.61}, "sites": [["Cs", "3a", 0, 0, 0], ["Ge", "3a", 0, 0, 0.4706], ["I", "9b", 0.1639, 0.8361, 0.3391]]}}, "measured": ["Measured at an unlisted temperature: a = 8.358 Å and c = 10.610 Å (Stoumpos et al., Journal of the American Chemical Society, 2015; COD 4123710). The relaxed volume is the same. In the measured cell, the relaxed fractional coordinates put every atom within 0.03 Å of its measured place."], "notes_on_the_results": {"notes": ["Relaxed CsGeI₃: space group R3m, 5 atoms in the primitive cell, 42.81 Å³ per atom, 4.55 g/cm³", "Neighbours: Cs has 12 I (6 at 4.18, 3 at 4.25 and 3 at 4.31 Å) [CsI₁₂ cuboctahedron]. Ge has 6 I (3 at 2.75 and 3 at 3.26 Å). I has 2 Ge at 2.75 and 3.26 Å (168° apart) and 4 Cs (2 at 4.18, 1 at 4.25 and 1 at 4.31 Å).", "Formation energy: −0.932 eV per atom, from bcc Cs (space group Im-3m), Ge (space group Fd-3m) and solid I₂ (space group Cmce).", "Magnetism: no moments survive from a start with parallel spins.", "Band gap (r²SCAN+D3): 0.94 eV, direct, at the zone-boundary point k = (0, 0, 1.5). Spin–orbit coupling, which is left out, may narrow this gap. In our tests on 207 iodides, pooled over methods from PBE and r²SCAN to hybrids and G₀W₀, it took 0.2 eV off the gap in the median, and up to 0.5. Here k is in the reciprocal axes of the conventional cell."]}, "run_times": {"this_calculation": ["r²SCAN+D3 single point (5 atoms, 54 k-points, spin-polarised): 22 s on 4 vCPUs (Intel Xeon).", "r²SCAN+D3 relaxation, 3 runs (5 atoms): from 42 s (54 k-points, 6 steps) to 87 s (196 k-points, 7 steps) on 4 vCPUs (Intel Xeon), summing to 3.0 min.", "r²SCAN+D3 single point with band energies, 2 runs (5 atoms, 108 k-points): 9 s (bands at 4 k-points) and 46 s (bands at 101 k-points) on 4 vCPUs (Intel Xeon).", "s-dftd3, D3 dispersion energies at several volumes (5 atoms): 2 s on 4 vCPUs (AMD EPYC).", "Together these used 17 vCPU-minutes."]}}